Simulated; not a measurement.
{"formula": "CuHg2BS4", "space_group": "I-4", "property": "Seebeck coefficient against doping and temperature", "of": {"carriers": "electrons"}, "method": {"name": "Boltzmann equation at a constant relaxation time, on HSE06's bands with spin–orbit coupling, as our own script fitted them to its levels and r²SCAN's", "program": "The DFT code and BoltzTraP2 26.3.1", "known_error": "In our tests on 16 doped crystals with gaps under 1 eV in r²SCAN, it missed 66 measured coefficients by 20 μV/K in the median, and nine in ten by under 70."}, "notes": ["BoltzTraP2 interpolated the bands from 314 k-points that symmetry leaves distinct, and misses further points near the edges by about 2 meV.", "Each mass is that of one parabolic band with as many electrons and the same conductivity or Seebeck coefficient.", "The values without an axis are for grains of all orientations side by side.", "While one sign of carrier conducts, the coefficient depends on how the relaxation time changes with energy, and not on its length. The second set of values has scattering in proportion to the density of states, which in doped crystals missed measurements by more, nearly always falling short, and sometimes had the wrong sign.", "Doping only moves the Fermi level in the static crystal's bands, which is crude at 10²¹ per cm³. Phonon drag and polarons are left out, and whether the crystal can be so doped or so heated isn't calculated.", "The remaining notes are on the crystal's structure and ground state.", "r²SCAN puts Cu's and Ag's filled d levels too high, so such a compound's gap is typically 0.6 to 1.1 eV too narrow, and can close."], "caution": "Some of these results are doubtful; see the notes after them.", "values": {"net_doping_per_cm3": [1e+18, 1e+19, 1e+20, 1e+21], "seebeck_coefficient_microvolt_per_K": {"300 K": [-271, -108, -32, null], "600 K": [-366, -183, -75, null], "900 K": [-434, -246, -122, null]}, "seebeck_coefficient_with_scattering_by_density_of_states_microvolt_per_K": {"300 K": [-217, -66, -6, null], "600 K": [-304, -125, -10, null], "900 K": [-359, -170, -26, null]}, "seebeck_coefficient_by_axis_microvolt_per_K": {"a": {"300 K": [-272, -108, -33, null], "600 K": [-368, -185, -79, null], "900 K": [-438, -250, -130, null]}, "c": {"300 K": [-267, -104, -28, null], "600 K": [-360, -177, -58, null], "900 K": [-420, -231, -90, null]}}, "conductivity_over_relaxation_time_1e18_per_ohm_m_s": {"300 K": [0.15, 1.4, 10, null], "600 K": [0.14, 1.3, 9.8, null], "900 K": [0.12, 1.2, 9.4, null]}, "conductivity_over_relaxation_time_by_axis_1e18_per_ohm_m_s": {"a": {"300 K": [0.17, 1.6, 12, null], "600 K": [0.16, 1.5, 12, null], "900 K": [0.14, 1.4, 11, null]}, "c": {"300 K": [0.11, 1.0, 6.5, null], "600 K": [0.097, 0.91, 6.1, null], "900 K": [0.084, 0.8, 5.5, null]}}, "undoped_seebeck_coefficient_microvolt_per_K": {"900 K": -474}, "undoped_seebeck_coefficient_with_scattering_by_density_of_states_microvolt_per_K": {"900 K": -682}, "undoped_seebeck_coefficient_by_axis_microvolt_per_K": {"a": {"900 K": -524}, "c": {"900 K": -323}}, "undoped_conductivity_over_relaxation_time_1e18_per_ohm_m_s": {"900 K": 0.0031}, "undoped_conductivity_over_relaxation_time_by_axis_1e18_per_ohm_m_s": {"a": {"900 K": 0.0035}, "c": {"900 K": 0.0023}}, "undoped_carriers_of_each_sign_per_cm3": {"900 K": 2.1e+16}, "fermi_level_above_the_conduction_band_bottom_eV": {"300 K": [-0.01, 0.08, 0.34, null], "600 K": [-0.09, 0.05, 0.33, null], "900 K": [-0.19, 0.0, 0.29, null]}, "conductivity_mass_in_electron_masses": {"300 K": [0.18, 0.2, 0.28, null], "600 K": [0.2, 0.22, 0.29, null], "900 K": [0.23, 0.24, 0.3, null]}, "seebeck_mass_in_electron_masses": {"300 K": [0.17, 0.18, 0.23, null], "600 K": [0.19, 0.19, 0.28, null], "900 K": [0.21, 0.22, 0.33, null]}, "highest_power_factor_over_relaxation_time_1e10_W_per_m_K2_s": {"300 K": 4.6, "600 K": 15, "900 K": 28}, "doping_at_that_power_factor_per_cm3": {"300 K": 3e+20, "600 K": 3e+20, "900 K": 3e+20}, "seebeck_coefficient_at_that_power_factor_microvolt_per_K": {"300 K": -47, "600 K": -80, "900 K": -104}, "with_a_coefficient_of_at_least_100_microvolt_per_K": {"highest_power_factor_over_relaxation_time_1e10_W_per_m_K2_s": {"300 K": 1.7, "600 K": 4.7}, "doping_at_that_power_factor_per_cm3": {"300 K": 7e+18, "600 K": 3e+19}, "seebeck_coefficient_at_that_power_factor_microvolt_per_K": {"300 K": -127, "600 K": -124}}, "gap_of_these_bands_eV": 1.27}, "structure": {"cell": {"a": 5.493, "c": 10.195}, "sites": [["Cu", "2a", 0, 0, 0], ["Hg", "2b", 0, 0, 0.5], ["Hg", "2c", 0, 0.5, 0.25], ["B", "2d", 0, 0.5, 0.75], ["S", "8g", 0.1786, 0.2794, 0.8638]], "relaxed_in": "r²SCAN", "starting_structure": "a calculated one from the Alexandria database"}, "ground_state": {"method": "r²SCAN", "program": "dft", "energy_above_hull_meV_per_atom": 34, "magnetic_order": "none"}, "notes_on_the_results": {"notes": ["The bands are r²SCAN's, corrected by a fit to HSE06's own levels at 51 k-points. Near the edges the fit misses a point that is left out of it by about 3 meV, on average.", "The bands have a gap of 1.27 eV, against a gap of 0.43 eV in r²SCAN with spin–orbit coupling.", "Within 0.3 eV of their bottom, the conduction bands have minima at Γ (one valley).", "The undoped values hang on the gap, and the coefficient above all on the assumption that electrons and holes have the same relaxation time. At 900 K they hold only for a perfect crystal, since a real one's defects can outnumber so few carriers. At 300 and 600 K the gap is too wide for the sums to give them.", "A null Seebeck coefficient at one doping is where the Fermi level would lie over 0.5 eV beyond the gap, which wasn't calculated.", "The highest power factor is sought among the dopings of 10¹⁷ to 10²¹ per cm³ that give the coefficient the carriers' own sign, and leave the Fermi level within 0.5 eV of the gap. At 300, 600 and 900 K it is still rising at one of those limits. At 300 and 600 K its coefficient is under 100 μV/K in size, so the carriers' own conduction of heat would leave a poor thermoelectric."]}, "run_times": {"this_property": ["r²SCAN+SOC single point with band energies, 7 runs (8 atoms, 128 k-points): from 12 s (bands at 6 k-points) to 35 s (bands at 153 k-points) on 16 vCPUs (AMD EPYC), summing to 2.2 min.", "Gaussian-process model of a hybrid's correction to the bands, 3 runs: 1 to 3 s each on 4 vCPUs (AMD EPYC), summing to 6 s.", "HSE06+SOC single point with band energies, 2 runs (8 atoms, 3×3×3 k-mesh, light settings): 1.8 min (bands at 20 k-points) and 2.9 min (bands at 25 k-points) on 16 vCPUs (AMD EPYC).", "BoltzTraP2, band interpolation and Boltzmann transport (8 atoms, 10 bands, 314 irreducible k-points): 19 s on 4 vCPUs (AMD EPYC).", "BoltzTraP2, band interpolation and search for valleys (8 atoms, 10 bands, 314 irreducible k-points): 19 s on 4 vCPUs (AMD EPYC).", "Together these used 1.9 vCPU-hours."]}}